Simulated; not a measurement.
{"property": "adsorption energy", "adsorbate": "thiophene", "adsorbate_name": "thiophene", "adsorbate_formula": "C4H4S", "surface": "TiN(111), with a full layer of NH in the places of the next N", "series": ["Adsorption of aromatic rings on TiN(111), with a full layer of NH in the places of the next N, changing the ring", "Adsorption of thiophene on TiN(111), changing how the surface is ended"], "definition": "The energy of the slab with one adsorbate, less those of the relaxed clean slab and the free adsorbate, so that a negative one means binding. It has no zero-point, thermal or spin–orbit term.", "method": "Plane-wave PAW DFT, with a dipole correction and Gaussian smearing of 0.2 eV, extrapolated to none. r²SCAN+rVV10 relaxed the slabs at a cutoff of 570 eV with a shifted 2×2 mesh, and their energies are single points with a shifted 3×3 mesh. rev-vdW-DF2 and vdW-DF2 each relaxed the lowest structure and its references again, with no search of its own (so a looser form may be lower in it) and with the slab scaled to its own lattice, at 510 eV (570 for vdW-DF2). The free adsorbate is in a box, at Γ with 0.01 eV of smearing, relaxed from a conformer that the learned potential OrbMol chose. The DFT code's cutoffs are the middle of a smooth edge, and its single points have its search for lower electronic states. The slab's runs have no spin.", "slab": "The slab was cut from the bulk crystal, with 7 atomic layers, of which 4 are Ti. The lowest 3 are held at the bulk's places. A held layer of O covers its back. Its cell has 48 Ti, 48 N, 12 H and 12 O, and one adsorbate on one side, which is 1.08 per nm².", "search": "The learned potential PET-MAD with D3 and another learned potential proposed poses from 240 starts and 64 further moves. DFT took a few steps in 10 trials, and went on to relax 4. The search was for the whole molecule, and didn't look for its reactions, whose products may lie much lower. Starts were put in contact, so a barrier may lie between the gas and a structure here.", "known_errors": "This sort of face wasn't checked against measurements. On others r²SCAN+rVV10 mostly bound small adsorbates too strongly, with mean errors of 23% for atoms, radicals and CO on bare metals, 31% for other molecules there and 41% on bare conducting compounds. Against the RPA on its own structures, on Cu, Ru, Mo and TiN, r²SCAN+rVV10 bound molecules more strongly by 0.42 eV on average (44%, in 38 cases), and atoms and radicals by 0.45 eV (12%, in 17). rev-vdW-DF2 did so by 21% and 13%. In 70 random cases, two searches that were at least as thorough as this one differed by over 0.05 eV in five (by up to 1.2 eV, or about 50%), and in a sixth only one of them found a minimum with the molecule whole. So a lower structure is missed in a few per cent or more. In 25 cases, 1.3 to 2 times the area moved the energy by 0.02 eV on average (1%), and 0.19 at most. On ten metallic faces two more held layers moved CO's and O's energies by 0.06 eV on average (2%), and by 0.13 at most.", "notes": ["The full, ordered layer is an idealised ending."], "adsorption_energy_eV": {"r²SCAN+rVV10": -0.42, "rev-vdW-DF2": -0.37, "vdW-DF2": -0.39}, "agreement": "The 3 functionals agree on the sign. They span 0.05 eV, or 12% of r²SCAN+rVV10's value.", "in_r²SCAN+rVV10": {"geometry": {"about": "A bond here is a distance within 0.4 Å of the sum of two covalent radii, or 0.3 Å with H.", "binding": "No atom of it is within bonding distance of the surface, and it has no ordinary hydrogen bond.", "pair_that_comes_nearest_to_a_bond_ang": {"adsorbate S to surface H": 2.76}, "height_of_its_lowest_C_over_the_outermost_N_ang": 3.26, "largest_move_in_the_slab_but_for_H_ang": {"N": 0.02}, "shortest_distance_to_its_periodic_images_ang": 5.82}, "parts_of_the_energy_eV": {"straining_the_slab": 0.01, "straining_the_adsorbate": 0.0, "between_its_periodic_images_without_the_slab": 0.0, "joining_the_two_in_those_shapes": -0.43}, "rVV10's_term_within_the_whole_eV": -0.31, "bader_charges_e": {"net_on_the_adsorbate's_atoms": 0.01}, "dipole_of_the_free_adsorbate_debye": 0.51, "work_function_clean_and_covered_eV": [2.49, 2.5], "structure": {"about": "In Å, from the slab's nearest atom, with z along the outward normal.", "cell_ang": [[10.347, 0.0, 0.0], [-5.174, 8.961, 0.0], [0.0, 0.0, 31.0]], "adsorbate": ["C 1.70 -2.64 2.29", "C 0.92 -1.46 2.25", "C 1.68 -0.33 2.35", "S 3.34 -0.70 2.50", "C 3.03 -2.38 2.43", "H 1.29 -3.64 2.22", "H -0.16 -1.45 2.14", "H 1.35 0.70 2.34", "H 3.85 -3.09 2.49"], "nearest_atoms_of_the_slab": ["H 0.00 0.00 0.00", "H -0.02 -2.93 0.00", "H 2.52 -1.48 -0.01", "H 2.55 -4.41 0.00", "H 2.55 1.49 0.00", "H 5.10 -2.94 0.00", "H 5.09 0.03 0.00", "H -2.65 -1.46 0.01", "H -0.05 -5.95 0.01", "N -0.04 0.04 -1.01", "N -0.04 -2.94 -1.01", "N 2.54 -4.43 -1.01", "H -0.05 3.02 0.01", "N 2.54 -1.45 -1.03", "N 2.54 1.53 -1.01", "N 5.13 -2.94 -1.01"]}}, "as_the_other_functionals_relaxed_it": {"rev-vdW-DF2": {"lattice_longer_by_percent": 0.1, "distance_from_its_S_to_H_ang": 2.78}, "vdW-DF2": {"lattice_longer_by_percent": 2.5, "distance_from_its_S_to_H_ang": 2.84}}, "orbital_levels_from_the_vacuum_eV": {"about": "An empty level within 1.2 eV of the vacuum is left out.", "r²SCAN+rVV10": {"free_adsorbate": {"highest_filled": -6.04}}}, "runs_below": "They are those on the slab with its adsorbate, and any that ran out of memory. The references' had like inputs, and are left out with their warnings. The first steps were stopped after six on purpose, which the DFT code can call a failure.", "run_times": ["relaxations with a learned potential, and not DFT (129 atoms): 34 s on one shared H100.", "search for poses with the learned potential PET-MAD-S 1.6.0 and D3 (129 atoms): 1,927 s on 16 vCPUs (AMD EPYC).", "r²SCAN+rVV10 first steps from several poses in the DFT code, 3 runs (129 atoms): 889 to 997 s each on 8 vCPUs (AMD EPYC, Intel Xeon).", "r²SCAN+rVV10 relaxation, 4 runs (129 atoms): 95 to 181 s each on 8 vCPUs (AMD EPYC, Intel Xeon).", "run in the DFT code that needed more memory, 2 runs: 398 to 772 s each on 8 vCPUs (AMD EPYC, Intel Xeon).", "r²SCAN+rVV10 single point (129 atoms): 442 s on 16 vCPUs (Intel Xeon).", "r²SCAN+rVV10 single point, 3 runs (129 atoms): 525 to 2,098 s each on 8 vCPUs (AMD EPYC, Intel Xeon).", "rev-vdW-DF2 relaxation (129 atoms): 2,823 s on 8 vCPUs (Intel Xeon).", "rev-vdW-DF2 single point (129 atoms): 294 s on 8 vCPUs (Intel Xeon).", "vdW-DF2 relaxation (129 atoms): 753 s on 8 vCPUs (AMD EPYC).", "vdW-DF2 single point (129 atoms): 117 s on 16 vCPUs (Intel Xeon)."]}